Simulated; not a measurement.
{"subject": "Diffusion of O as an interstitial along the Σ9 (221)[1-10] symmetric tilt boundary of CoSi2 (fluorite)", "series": ["Interstitials diffusing along the Σ9 (221)[1-10] symmetric tilt boundary of CoSi2 (fluorite), in which the moving element changes", "Diffusion of O as an interstitial along grain boundaries of CoSi2 (fluorite), in which the boundary changes"], "method": "Plane-wave PAW r²SCAN, at a cutoff of 540 eV, with no spin–orbit coupling, zero-point energy, tunnelling or entropy. The periodic cell has 252 sites and one defect, 11.3 Å from its images. Its size is fixed, as are the atoms at its second boundary, 12.5 Å away. The perfect crystal's cell has 96 sites, and meshes that are about as dense. A learned potential proposed the defect's forms and the hops between them, some of several atoms at once, within about 4.5 Å of the boundary. An optimiser of ours then relaxed on r²SCAN's forces the forms that might be lowest, and the forms and saddles of the lowest routes, aiming at 0.03 eV/Å, on 4 k-points and with a Gaussian smearing of 0.25 eV. Those runs had no spin. For some lesser hop it found only a path that stays under the route's top, and no saddle. Hops in which atoms pass from site to site in a ring round the cell, or that take an antisite about half its width from the rest of the defect, were left out. Each relaxed hop was traced from end to end, in steps that move no atom by more than about 1 Å, so a short one may have no points but its ends and its top. No frequencies were calculated. Each energy is a single point on 20 k-points, with a search for lower electronic states, extrapolated from a smearing of 0.15 eV. There the program solves a few k-points and interpolates to the rest, and the search's trials take a coarser mesh. The other methods are such single points on r²SCAN's deciding structures, on 20 k-points, scaled to their own volume of CoSi2: PBEsol (510 eV, lengths × 0.9993) and RPBE (510 eV, lengths × 1.0144). Lengths, charges and moments are r²SCAN's. A route is a chain of hops that carries O on without end, at least partly along the named direction, and its migration barrier is its highest point over that defect's lowest form. Each migration barrier counts from the lowest state in its own cell, so where the boundary binds the mover it can have a higher one than the crystal and still carry more.", "known_errors": "In random cases without a gap, a second search, twice as hard and on another potential, changed the easiest direction's value by 0.03 eV on average (2% of the mean value), and by over 0.1 eV in 4 of 32, and the other direction's by 0.02 eV on average (1% of the mean value), and by over 0.1 eV in 3 of 32. In tests, mostly of metals' grain boundaries, a new search in a cell of about twice the area changed the easiest direction's value by 0.15 eV on average (8% of the mean value), and by over 0.1 eV in 7 of 12, and the other direction's by 0.13 eV on average (6% of the mean value), and by over 0.1 eV in 3 of 11. One ordered boundary or interface at 0 K isn't a real one, which is more disordered and has many routes. ", "lab_check": "Too few measurements could be compared to pass or fail our migration barriers in conducting compounds. The mean error of r²SCAN was 1.56 eV for 3 loosely measured activation energies of guests in films of TiN (205% of their size, with all of ours too high). Such measurements disagree widely, and a film may have open gaps between its grains.", "clean_boundary": {"method": "r²SCAN", "crystal": "fluorite", "sigma": 9, "disorientation_deg": 38.94, "energy_J_m2": 0.974, "excess_volume_A": 0.09, "work_of_separation_J_m2": 2.75, "roomiest_hole_radius_A": 2.41, "roomiest_hole_radius_in_the_bulk_A": 2.3, "repeat_in_coincidence_cells": 1, "found_by": "A search of 718 trials on interatomic potentials, ranked by the learned PET-MAD, varied the grains' slide, the boundary's number of atoms and its repeat, at the crystal's composition. r²SCAN relaxed the lowest candidates, and this is the lowest of those that ended soundly, or the simplest that ties with it. Another form lies within 3% of its energy."}, "in_the_perfect_crystal": [{"defect": "O as an interstitial", "searched": {"PET-MAD": {"starts": 23, "forms": 3, "paths": 81}, "r²SCAN": {"forms": 1, "paths": 3, "further_tops_looked_at": 1}}, "forms": [{"form": "A", "O": {"neighbours_A": {"Si": [1.65, 1.65], "Co": [1.97, 1.98]}, "next_atom_beyond_those_A": 3.02, "Voronoi_volume_A3": 10.4, "Bader_charge_e": -1.7}, "over_the_lowest_form_eV": {"r²SCAN": 0.0}}], "main_hops": [{"hop": 1, "between_forms": ["A", "A"], "atoms_that_move_A": [["O", 1.88]], "O_at_the_top": {"neighbours_A": {"Si": [1.68, 2.01, 2.02], "Co": [1.84]}, "next_atom_beyond_those_A": 2.68, "Voronoi_volume_A3": 10.2, "Bader_charge_e": -1.59}, "top_over_its_two_ends_eV": {"r²SCAN": [1.15, 1.15]}, "top_over_the_lowest_form_eV": {"r²SCAN": 1.15}}], "lowest_route_in_any_direction": {"hops_in_a_repeat": 2, "repeat_A": 3.76, "highest_hop": 1, "migration_barrier_eV": {"r²SCAN": 1.15, "PBEsol": 0.89, "RPBE": 0.88}}}], "at_the_boundary": [{"defect": "O as an interstitial", "searched": {"PET-MAD": {"starts": 87, "forms": 57, "paths": 621}, "r²SCAN": {"forms": 16, "paths": 15, "further_tops_looked_at": 13}}, "forms": [{"form": "A", "O": {"height_A": 0.73, "neighbours_A": {"Si": [1.72, 1.74, 1.8]}, "next_atom_beyond_those_A": 2.83, "Voronoi_volume_A3": 13.4, "Bader_charge_e": -1.79}, "over_the_lowest_form_eV": {"r²SCAN": 0.0}}, {"form": "B", "O": {"height_A": 0.12, "neighbours_A": {"Si": [1.68, 1.75], "Co": [2.03, 2.1]}, "next_atom_beyond_those_A": 2.85, "Voronoi_volume_A3": 11.7, "Bader_charge_e": -1.58}, "over_the_lowest_form_eV": {"r²SCAN": 0.52}}, {"form": "C", "O": {"height_A": 0.5, "neighbours_A": {"Si": [1.67, 1.71], "Co": [1.92]}, "next_atom_beyond_those_A": 2.65, "Voronoi_volume_A3": 11.0, "Bader_charge_e": -1.65}, "atoms_between_sites": ["O", "Si"], "host_atoms_well_off_their_sites": 1, "over_the_lowest_form_eV": {"r²SCAN": 0.64}}, {"form": "D", "O": {"height_A": 0.09, "neighbours_A": {"Si": [1.65, 1.68], "Co": [2.02]}, "next_atom_beyond_those_A": 2.93, "Voronoi_volume_A3": 12.9, "Bader_charge_e": -1.66}, "atoms_between_sites": ["Co", "O", "Si"], "host_atoms_well_off_their_sites": 2, "over_the_lowest_form_eV": {"r²SCAN": 0.73}}, {"form": "E", "O": {"height_A": 0.86, "neighbours_A": {"Si": [1.75, 1.85, 1.86]}, "next_atom_beyond_those_A": 2.69, "Voronoi_volume_A3": 12.4, "Bader_charge_e": -1.76}, "atoms_between_sites": ["Co", "O"], "host_atoms_well_off_their_sites": 1, "over_the_lowest_form_eV": {"r²SCAN": 0.81}}, {"form": "F", "O": {"height_A": 0.07, "neighbours_A": {"Si": [1.65, 1.67], "Co": [2.03]}, "next_atom_beyond_those_A": 2.97, "Voronoi_volume_A3": 13.0, "Bader_charge_e": -1.67}, "atoms_between_sites": ["Co", "O"], "host_atoms_well_off_their_sites": 1, "over_the_lowest_form_eV": {"r²SCAN": 0.9}}, {"form": "G", "O": {"height_A": 0.48, "neighbours_A": {"Si": [1.74, 1.87, 1.87]}, "next_atom_beyond_those_A": 2.59, "Voronoi_volume_A3": 12.7, "Bader_charge_e": -1.75}, "atoms_between_sites": ["Co", "O"], "host_atoms_well_off_their_sites": 1, "over_the_lowest_form_eV": {"r²SCAN": 1.05}}, {"form": "H", "O": {"height_A": 0.76, "neighbours_A": {"Si": [1.69, 1.71], "Co": [1.92, 2.01]}, "next_atom_beyond_those_A": 3.0, "Voronoi_volume_A3": 11.4, "Bader_charge_e": -1.62}, "atoms_between_sites": ["O", "Si"], "host_atoms_well_off_their_sites": 1, "over_the_lowest_form_eV": {"r²SCAN": 1.2}}, {"form": "I", "O": {"height_A": 0.77, "neighbours_A": {"Si": [1.69, 1.79], "Co": [1.95, 2.08]}, "next_atom_beyond_those_A": 2.89, "Voronoi_volume_A3": 11.8, "Bader_charge_e": -1.58}, "atoms_between_sites": ["O", "Si", "Si"], "host_atoms_well_off_their_sites": 1, "over_the_lowest_form_eV": {"r²SCAN": 1.49}}], "main_hops": [{"hop": 1, "between_forms": ["F", "D"], "atoms_that_move_A": [["Si", 0.92]], "Si_at_the_top": {"height_A": 0.18, "neighbours_A": {"Co": [2.16, 2.23, 2.25, 2.84], "Si": [2.35, 2.53, 2.63, 2.85]}, "next_atom_beyond_those_A": 3.25, "Voronoi_volume_A3": 14.2, "Bader_charge_e": 0.43}, "top_over_its_two_ends_eV": {"r²SCAN": [0.0, 0.16]}, "top_over_the_lowest_form_eV": {"r²SCAN": 0.9}}, {"hop": 2, "between_forms": ["D", "B"], "atoms_that_move_A": [["Co", 2.49], ["Si", 0.84]], "Co_at_the_top": {"height_A": 0.08, "neighbours_A": {"Si": [2.17, 2.24, 2.28, 2.34], "Co": [2.57]}, "next_atom_beyond_those_A": 2.79, "Voronoi_volume_A3": 13.6, "Bader_charge_e": -0.53}, "top_over_its_two_ends_eV": {"r²SCAN": [0.31, 0.52]}, "top_over_the_lowest_form_eV": {"r²SCAN": 1.05}}, {"hop": 3, "between_forms": ["E", "F"], "atoms_that_move_A": [["O", 1.12]], "O_at_the_top": {"height_A": 0.41, "neighbours_A": {"Si": [1.66, 1.69]}, "next_atom_beyond_those_A": 2.58, "Voronoi_volume_A3": 13.6, "Bader_charge_e": -1.68}, "top_over_its_two_ends_eV": {"r²SCAN": [0.25, 0.16]}, "top_over_the_lowest_form_eV": {"r²SCAN": 1.06}}, {"hop": 4, "between_forms": ["G", "E"], "atoms_that_move_A": [["O", 0.65]], "O_at_the_top": {"height_A": 0.49, "neighbours_A": {"Si": [1.73, 1.78, 2.1]}, "next_atom_beyond_those_A": 2.54, "Voronoi_volume_A3": 12.9, "Bader_charge_e": -1.72}, "top_over_its_two_ends_eV": {"r²SCAN": [0.02, 0.26]}, "top_over_the_lowest_form_eV": {"r²SCAN": 1.07}}, {"hop": 5, "between_forms": ["D", "C"], "atoms_that_move_A": [["Co", 2.28], ["O", 1.86], ["Si", 1.32], ["Co", 0.89]], "O_at_the_top": {"height_A": 0.35, "neighbours_A": {"Si": [1.75, 1.77, 2.07], "Co": [2.1]}, "next_atom_beyond_those_A": 2.89, "Voronoi_volume_A3": 11.0, "Bader_charge_e": -1.71, "moment_muB": 0.02}, "top_over_its_two_ends_eV": {"r²SCAN": [0.56, 0.65]}, "top_over_the_lowest_form_eV": {"r²SCAN": 1.29}}, {"hop": 6, "between_forms": ["H", "I"], "atoms_that_move_A": [["Si", 0.73]], "Si_at_the_top": {"height_A": 0.13, "neighbours_A": {"Co": [2.21, 2.23, 2.29, 2.51], "Si": [2.36, 2.42, 2.52]}, "next_atom_beyond_those_A": 3.03, "Voronoi_volume_A3": 13.2, "Bader_charge_e": 0.51}, "top_over_its_two_ends_eV": {"r²SCAN": [0.31, 0.02]}, "top_over_the_lowest_form_eV": {"r²SCAN": 1.52}}, {"hop": 7, "between_forms": ["I", "C"], "atoms_that_move_A": [["O", 1.19]], "O_at_the_top": {"height_A": 0.77, "neighbours_A": {"Si": [1.69, 1.86], "Co": [1.91]}, "next_atom_beyond_those_A": 2.43, "Voronoi_volume_A3": 11.6, "Bader_charge_e": -1.57}, "top_over_its_two_ends_eV": {"r²SCAN": [0.16, 1.01]}, "top_over_the_lowest_form_eV": {"r²SCAN": 1.66}}], "lowest_route_along_[1-10]": {"hops_in_a_repeat": 10, "repeat_A": {"[1-10]": 3.76, "[11-4]": 0.0}, "highest_hop": 4, "migration_barrier_eV": {"r²SCAN": 1.07, "PBEsol": 0.89, "RPBE": 0.99}}, "lowest_route_along_[11-4]": {"hops_in_a_repeat": 14, "repeat_A": {"[1-10]": 0.0, "[11-4]": 11.28}, "highest_hop": 7, "migration_barrier_eV": {"r²SCAN": 1.66, "PBEsol": 1.52, "RPBE": 1.5}}}], "result": {"in the perfect crystal": {"migration_barrier_eV": {"r²SCAN": 1.15, "PBEsol": 0.89, "RPBE": 0.88}}, "along [1-10]": {"migration_barrier_eV": {"r²SCAN": 1.07, "PBEsol": 0.89, "RPBE": 0.99}}, "along [11-4]": {"migration_barrier_eV": {"r²SCAN": 1.66, "PBEsol": 1.52, "RPBE": 1.5}}, "segregation_energy_eV_negative_if_bound": {"r²SCAN": -1.18, "PBEsol": -1.23, "RPBE": -1.25}, "easiest_top_over_the_lowest_state_in_the_perfect_crystal_eV": {"r²SCAN": -0.11, "PBEsol": -0.34, "RPBE": -0.26}, "easiest_direction_less_the_perfect_crystal_eV": {"r²SCAN": -0.09, "PBEsol": 0.0, "RPBE": 0.11}, "agreement": "The methods disagree on the sign. In r²SCAN the migration barrier is lower along the boundary. In RPBE the migration barrier is higher along the boundary. In PBEsol the difference is within 0.05 eV of zero. They span 0.20 eV, or 182% of the largest.", "with_the_segregation_energy_counted": {"about": "That difference plus the segregation energy is the change in the activation energy of the flux that this defect carries, while it's dilute and in equilibrium with the perfect crystal. A strongly bound one soon fills its sites, and then gains less. Another defect may carry more.", "easiest_direction_less_the_perfect_crystal_eV": {"r²SCAN": -1.26, "PBEsol": -1.23, "RPBE": -1.15}, "agreement": "The methods agree on the sign. In r²SCAN, PBEsol and RPBE that flux has a lower activation energy along the boundary. They span 0.11 eV, or 9% of the largest."}, "log10_rates": {"about": "The common logarithm of (kT/h) exp(−E/kT), per second, with that migration barrier as E. The prefactor is assumed, and entropies and correlation are left out, so it may be off by a few powers of ten. It's for a defect that is already there.", "at_100_C": {"easiest direction": {"r²SCAN": -1.6, "PBEsol": 0.9, "RPBE": -0.5, "spread": 2.5}, "perfect crystal": {"r²SCAN": -2.6, "PBEsol": 0.9, "RPBE": 1.0, "spread": 3.6}}, "at_400_C": {"easiest direction": {"r²SCAN": 5.1, "PBEsol": 6.5, "RPBE": 5.7, "spread": 1.4}, "perfect crystal": {"r²SCAN": 4.5, "PBEsol": 6.5, "RPBE": 6.6, "spread": 2.1}}}}, "structures": {"of": "O as an interstitial, at the boundary, relaxed in r²SCAN", "cell_A": [[11.276, 0.0, 0.0], [0.0, 11.276, 0.0], [0.0, 0.0, 24.9794]], "boundary_at_z_A": 12.49, "symbols": "Si Co Si Si Co Si Si Si Si Co Si Si Co Si Si Co Si Si Co Si Si Si Si Co Si Si Co Si Si Co Si Si Co Si Si Si Si Co Si Si Co Si Co Si Si Co Si Si Co Si Si Co Si Si Co Si Si Co Si Si Co Si Si Co Si Si Co Si Si Co Si Si Co Si Si Co Si Si Co Si Si Co Si Si Co Si Si Co Si Si Co Si Si Co Si Si Co Si Si Co Si Si Co Si Si Co Si Si Co Si Si Co Co Si Si Co Si Si Co Si Si Co Si Si Co Si Si Co Si Si Co Si Si Co Si Si Co Si Si Co Si Si Co Si Si Co Si Si Co Si Si Co Si Si Co Si Si Co Si Si Co Si Si Co Si Si Co Si Si Co Si Si Co Si Si Co Si Si Co Si Si Co Co Si Si Co Si Si Co Si Si Co Si Si Co Si Si Co Si Si Co Si Si Co Si Si Co Si Si Co Si Si Co Si Si Co Si Si Co Si Si Co Si Si Co Si Si Co Si Si Co Si Si Co Si Si Co Si Si Co Si Si Co Si Si Co Si Si Co Si Si Co O", "lowest_form_A": [[0.94, 6.16, 0.24], [2.82, 4.99, 0.6], [0.94, 3.66, 0.82], [2.82, 9.24, 1.07], [0.94, 8.1, 1.35], [2.82, 6.86, 1.88], [0.94, 1.26, 1.99], [0.94, 6.9, 22.99], [2.82, 1.22, 23.1], [0.94, 2.46, 23.63], [2.82, 3.6, 23.9], [0.94, 9.29, 24.16], [2.82, 10.62, 24.38], [0.94, 0.52, 24.74], [4.7, 6.16, 0.24], [6.58, 4.99, 0.6], [4.7, 3.66, 0.82], [6.58, 9.24, 1.07], [4.7, 8.1, 1.35], [6.58, 6.86, 1.88], [4.7, 1.26, 1.99], [4.7, 6.9, 22.99], [6.58, 1.22, 23.1], [4.7, 2.46, 23.63], [6.58, 3.6, 23.9], [4.7, 9.29, 24.16], [6.58, 10.62, 24.38], [4.7, 0.52, 24.74], [8.46, 6.16, 0.24], [10.34, 4.99, 0.6], [8.46, 3.66, 0.82], [10.34, 9.24, 1.07], [8.46, 8.1, 1.35], [10.34, 6.86, 1.88], [8.46, 1.26, 1.99], [8.46, 6.9, 22.99], [10.34, 1.22, 23.1], [8.46, 2.46, 23.63], [10.34, 3.6, 23.9], [8.46, 9.29, 24.16], [10.34, 10.62, 24.38], [8.46, 0.52, 24.74], [2.82, 0.01, 2.1], [0.94, 9.99, 2.71], [2.82, 4.39, 2.75], [0.94, 3.14, 3.1], [2.82, 1.87, 3.58], [0.94, 7.51, 3.61], [2.83, 6.28, 4.07], [2.82, 10.68, 4.41], [0.95, 5.02, 4.46], [0.95, 9.43, 4.88], [0.96, 2.53, 5.34], [2.83, 8.17, 5.37], [2.83, 1.26, 5.77], [0.95, 0.01, 6.23], [2.84, 5.67, 6.27], [0.97, 4.41, 6.67], [0.96, 8.79, 7.09], [2.83, 3.13, 7.12], [2.84, 7.56, 7.59], [2.84, 0.65, 8.0], [0.96, 6.3, 8.0], [0.96, 10.65, 8.44], [2.84, 9.43, 8.92], [0.97, 3.78, 8.85], [2.83, 2.52, 9.39], [0.94, 1.3, 9.72], [2.86, 6.98, 9.76], [0.97, 5.72, 10.2], [2.81, 4.44, 10.46], [0.95, 10.08, 10.66], [2.83, 8.83, 11.2], [0.95, 7.62, 11.44], [2.83, 2.03, 11.7], [0.92, 0.74, 11.91], [2.8, 10.81, 12.26], [2.84, 5.0, 12.73], [0.93, 6.15, 13.07], [2.81, 7.5, 13.31], [0.88, 2.0, 13.68], [2.82, 3.12, 13.91], [1.0, 4.36, 14.47], [2.85, 9.91, 14.43], [0.96, 11.16, 14.54], [2.82, 1.21, 15.21], [0.96, 6.83, 15.23], [2.83, 8.08, 15.59], [0.95, 9.34, 16.05], [2.84, 3.75, 16.16], [0.98, 5.02, 16.65], [0.97, 0.56, 16.9], [2.86, 6.26, 17.02], [2.83, 1.81, 17.38], [2.82, 8.72, 17.84], [0.98, 3.08, 17.92], [0.94, 9.99, 18.24], [2.82, 11.23, 18.72], [0.95, 5.65, 18.82], [2.83, 6.89, 19.24], [2.83, 2.49, 19.6], [0.95, 8.16, 19.64], [0.94, 3.75, 20.11], [0.94, 10.63, 20.47], [2.82, 5.01, 20.58], [2.82, 0.61, 20.91], [0.94, 1.84, 21.38], [2.82, 7.51, 21.42], [0.94, 8.78, 21.88], [2.82, 10.02, 22.24], [0.94, 4.34, 22.27], [2.82, 5.64, 22.88], [6.58, 0.01, 2.1], [4.7, 9.99, 2.71], [6.58, 4.39, 2.75], [4.7, 3.14, 3.11], [6.58, 1.87, 3.58], [4.7, 7.52, 3.61], [6.57, 6.28, 4.07], [6.58, 10.68, 4.41], [4.7, 5.01, 4.5], [4.7, 9.44, 4.88], [4.7, 2.53, 5.36], [6.58, 8.17, 5.37], [6.58, 1.26, 5.77], [4.71, 0.01, 6.24], [6.57, 5.67, 6.27], [4.71, 4.39, 6.73], [4.71, 8.81, 7.1], [6.58, 3.13, 7.12], [6.57, 7.55, 7.59], [6.59, 0.65, 8.0], [4.71, 6.28, 8.06], [4.71, 10.66, 8.45], [6.59, 9.43, 8.91], [4.71, 3.79, 8.92], [6.6, 2.52, 9.39], [4.72, 1.28, 9.75], [6.57, 6.98, 9.76], [4.71, 5.67, 10.35], [6.62, 4.44, 10.46], [4.72, 10.06, 10.65], [6.6, 8.83, 11.2], [4.72, 7.66, 11.45], [6.6, 2.03, 11.7], [4.72, 0.67, 11.89], [6.64, 10.81, 12.26], [6.58, 5.0, 12.73], [4.71, 6.2, 13.07], [6.61, 7.5, 13.31], [4.71, 1.99, 13.61], [6.6, 3.12, 13.91], [4.71, 4.36, 14.4], [6.56, 9.91, 14.43], [4.71, 11.21, 14.58], [6.6, 1.21, 15.21], [4.71, 6.83, 15.22], [6.58, 8.08, 15.59], [4.7, 9.35, 16.06], [6.57, 3.75, 16.16], [4.71, 4.98, 16.59], [4.71, 0.57, 16.89], [6.55, 6.26, 17.02], [6.58, 1.81, 17.38], [6.58, 8.72, 17.84], [4.7, 3.08, 17.89], [4.7, 9.99, 18.25], [6.58, 11.23, 18.73], [4.7, 5.63, 18.78], [6.58, 6.89, 19.24], [6.58, 2.49, 19.6], [4.7, 8.15, 19.64], [4.7, 3.76, 20.1], [4.7, 10.63, 20.48], [6.58, 5.01, 20.58], [6.58, 0.61, 20.91], [4.7, 1.84, 21.37], [6.58, 7.51, 21.42], [4.7, 8.77, 21.88], [6.58, 10.02, 22.24], [4.7, 4.34, 22.27], [6.58, 5.64, 22.88], [10.34, 0.0, 2.09], [8.46, 9.99, 2.71], [10.34, 4.39, 2.74], [8.46, 3.14, 3.1], [10.34, 1.88, 3.55], [8.46, 7.51, 3.61], [10.34, 6.28, 4.07], [10.34, 10.66, 4.39], [8.45, 5.02, 4.46], [8.46, 9.43, 4.87], [8.46, 2.53, 5.34], [10.34, 8.18, 5.36], [10.34, 1.25, 5.72], [8.46, 0.01, 6.23], [10.35, 5.66, 6.26], [8.45, 4.41, 6.67], [8.46, 8.79, 7.09], [10.34, 3.16, 6.99], [10.35, 7.56, 7.58], [10.35, 0.6, 7.94], [8.46, 6.3, 7.99], [8.47, 10.65, 8.44], [10.35, 9.43, 8.91], [8.46, 3.78, 8.85], [10.35, 2.51, 9.16], [8.49, 1.3, 9.72], [10.35, 6.99, 9.77], [8.45, 5.72, 10.2], [10.35, 4.5, 10.24], [8.48, 10.08, 10.66], [10.35, 8.82, 11.2], [8.48, 7.62, 11.44], [10.36, 1.94, 11.41], [8.52, 0.74, 11.9], [10.36, 10.78, 12.26], [10.35, 4.87, 13.06], [8.5, 6.15, 13.08], [10.35, 7.51, 13.29], [8.54, 2.0, 13.68], [10.35, 3.11, 14.52], [8.42, 4.36, 14.47], [10.35, 9.88, 14.41], [8.45, 11.16, 14.53], [10.34, 1.02, 15.23], [8.46, 6.84, 15.23], [10.34, 8.07, 15.59], [8.46, 9.34, 16.05], [10.34, 3.92, 16.48], [8.42, 5.02, 16.66], [8.44, 0.56, 16.89], [10.34, 6.3, 17.05], [10.34, 1.84, 17.31], [10.34, 8.73, 17.84], [8.42, 3.08, 17.92], [8.47, 9.99, 18.24], [10.34, 11.26, 18.71], [8.46, 5.65, 18.83], [10.34, 6.9, 19.25], [10.34, 2.49, 19.58], [8.46, 8.16, 19.64], [8.46, 3.75, 20.11], [8.46, 10.63, 20.47], [10.34, 5.01, 20.59], [10.34, 0.62, 20.89], [8.46, 1.84, 21.38], [10.34, 7.51, 21.42], [8.46, 8.78, 21.88], [10.34, 10.02, 22.23], [8.46, 4.34, 22.27], [10.34, 5.64, 22.89], [-0.92, 3.7, 11.76]], "top_of_the_easiest_route_A": [[0.94, 6.16, 0.24], [2.82, 4.99, 0.6], [0.94, 3.66, 0.82], [2.82, 9.24, 1.07], [0.94, 8.1, 1.35], [2.82, 6.86, 1.88], [0.94, 1.26, 1.99], [0.94, 6.9, 22.99], [2.82, 1.22, 23.1], [0.94, 2.46, 23.63], [2.82, 3.6, 23.9], [0.94, 9.29, 24.16], [2.82, 10.62, 24.38], [0.94, 0.52, 24.74], [4.7, 6.16, 0.24], [6.58, 4.99, 0.6], [4.7, 3.66, 0.82], [6.58, 9.24, 1.07], [4.7, 8.1, 1.35], [6.58, 6.86, 1.88], [4.7, 1.26, 1.99], [4.7, 6.9, 22.99], [6.58, 1.22, 23.1], [4.7, 2.46, 23.63], [6.58, 3.6, 23.9], [4.7, 9.29, 24.16], [6.58, 10.62, 24.38], [4.7, 0.52, 24.74], [8.46, 6.16, 0.24], [10.34, 4.99, 0.6], [8.46, 3.66, 0.82], [10.34, 9.24, 1.07], [8.46, 8.1, 1.35], [10.34, 6.86, 1.88], [8.46, 1.26, 1.99], [8.46, 6.9, 22.99], [10.34, 1.22, 23.1], [8.46, 2.46, 23.63], [10.34, 3.6, 23.9], [8.46, 9.29, 24.16], [10.34, 10.62, 24.38], [8.46, 0.52, 24.74], [2.82, 0.01, 2.09], [0.94, 9.99, 2.71], [2.82, 4.39, 2.75], [0.94, 3.14, 3.1], [2.82, 1.88, 3.57], [0.94, 7.51, 3.61], [2.82, 6.28, 4.07], [2.82, 10.68, 4.4], [0.94, 5.02, 4.49], [0.95, 9.43, 4.87], [0.95, 2.54, 5.35], [2.83, 8.17, 5.38], [2.83, 1.28, 5.76], [0.95, 0.02, 6.21], [2.83, 5.67, 6.27], [0.96, 4.4, 6.72], [0.95, 8.79, 7.08], [2.83, 3.14, 7.12], [2.83, 7.56, 7.59], [2.8, 0.66, 7.95], [0.96, 6.29, 8.05], [0.96, 10.67, 8.42], [2.82, 9.43, 8.89], [0.96, 3.8, 8.9], [2.86, 2.52, 9.41], [0.93, 1.3, 9.69], [2.84, 6.98, 9.77], [0.96, 5.7, 10.33], [2.84, 4.46, 10.45], [0.96, 10.07, 10.61], [2.88, 8.85, 11.19], [0.96, 7.69, 11.44], [2.83, 2.18, 11.7], [1.0, 0.75, 11.84], [2.64, 10.72, 12.35], [2.81, 4.99, 12.74], [0.96, 6.24, 13.07], [2.87, 7.53, 13.34], [0.91, 1.99, 13.62], [2.82, 3.07, 13.89], [0.96, 4.38, 14.38], [2.94, 9.97, 14.52], [0.98, 11.18, 14.51], [2.8, 1.22, 15.26], [0.95, 6.85, 15.22], [2.83, 8.08, 15.61], [0.95, 9.36, 16.04], [2.82, 3.73, 16.14], [0.94, 4.98, 16.57], [0.94, 0.56, 16.89], [2.83, 6.23, 17.01], [2.79, 1.84, 17.42], [2.82, 8.71, 17.86], [0.92, 3.1, 17.89], [0.94, 9.98, 18.24], [2.81, 11.23, 18.73], [0.94, 5.62, 18.76], [2.82, 6.87, 19.23], [2.81, 2.51, 19.62], [0.94, 8.14, 19.63], [0.93, 3.76, 20.1], [0.94, 10.62, 20.47], [2.82, 5.0, 20.58], [2.81, 0.62, 20.92], [0.93, 1.85, 21.37], [2.82, 7.5, 21.41], [0.94, 8.77, 21.87], [2.82, 10.01, 22.24], [0.94, 4.34, 22.27], [2.82, 5.64, 22.88], [6.58, 0.01, 2.09], [4.7, 9.99, 2.71], [6.58, 4.39, 2.75], [4.7, 3.14, 3.1], [6.58, 1.88, 3.56], [4.7, 7.52, 3.62], [6.58, 6.28, 4.07], [6.59, 10.68, 4.4], [4.7, 5.02, 4.49], [4.71, 9.44, 4.88], [4.71, 2.54, 5.34], [6.59, 8.17, 5.37], [6.59, 1.27, 5.75], [4.71, 0.02, 6.21], [6.59, 5.67, 6.27], [4.71, 4.4, 6.71], [4.71, 8.81, 7.09], [6.59, 3.14, 7.1], [6.59, 7.55, 7.59], [6.63, 0.66, 7.94], [4.71, 6.3, 8.04], [4.72, 10.71, 8.45], [6.61, 9.43, 8.88], [4.72, 3.83, 8.88], [6.58, 2.52, 9.38], [4.72, 1.35, 9.5], [6.6, 6.98, 9.77], [4.72, 5.68, 10.3], [6.6, 4.45, 10.45], [4.72, 10.03, 10.52], [6.56, 8.85, 11.19], [4.72, 7.63, 11.47], [6.58, 2.2, 11.68], [4.73, -1.33, 12.7], [6.86, 10.69, 12.38], [6.61, 4.98, 12.75], [4.71, 6.14, 13.06], [6.55, 7.53, 13.34], [4.72, 1.9, 13.71], [6.61, 3.11, 13.96], [4.71, 4.32, 14.39], [6.46, 9.97, 14.53], [4.7, 11.27, 14.9], [6.61, 1.21, 15.26], [4.71, 6.82, 15.22], [6.58, 8.08, 15.62], [4.7, 9.31, 16.19], [6.59, 3.74, 16.17], [4.7, 4.97, 16.58], [4.7, 0.6, 17.05], [6.58, 6.23, 17.01], [6.61, 1.83, 17.43], [6.58, 8.71, 17.87], [4.7, 3.08, 17.89], [4.7, 9.96, 18.34], [6.59, 11.22, 18.74], [4.7, 5.62, 18.77], [6.58, 6.87, 19.23], [6.59, 2.51, 19.63], [4.7, 8.12, 19.66], [4.7, 3.75, 20.1], [4.7, 10.63, 20.52], [6.58, 5.0, 20.58], [6.58, 0.61, 20.92], [4.7, 1.84, 21.37], [6.58, 7.5, 21.41], [4.7, 8.77, 21.89], [6.58, 10.01, 22.24], [4.7, 4.34, 22.27], [6.58, 5.64, 22.88], [10.34, 0.01, 2.09], [8.46, 9.99, 2.7], [10.34, 4.39, 2.75], [8.46, 3.14, 3.1], [10.34, 1.88, 3.56], [8.46, 7.51, 3.61], [10.34, 6.28, 4.07], [10.34, 10.68, 4.4], [8.46, 5.02, 4.49], [8.47, 9.43, 4.87], [8.47, 2.54, 5.35], [10.34, 8.17, 5.37], [10.35, 1.28, 5.75], [8.47, 0.02, 6.2], [10.35, 5.66, 6.27], [8.46, 4.41, 6.71], [8.48, 8.79, 7.08], [10.35, 3.14, 7.1], [10.35, 7.54, 7.59], [10.35, 0.66, 7.97], [8.47, 6.29, 8.05], [8.47, 10.67, 8.41], [10.36, 9.44, 8.87], [8.47, 3.81, 8.9], [10.35, 2.55, 9.34], [8.49, 1.3, 9.68], [10.36, 6.98, 9.76], [8.48, 5.7, 10.32], [10.36, 4.43, 10.46], [8.48, 10.08, 10.6], [10.36, 8.87, 11.14], [8.47, 7.69, 11.43], [10.35, 2.06, 11.67], [8.42, 0.77, 11.84], [10.34, 10.85, 12.21], [10.34, 5.05, 12.74], [8.45, 6.24, 13.06], [10.34, 7.56, 13.28], [8.48, 2.0, 13.63], [10.34, 3.15, 13.91], [8.47, 4.39, 14.39], [10.35, 9.95, 14.39], [8.43, 11.17, 14.49], [10.34, 1.2, 15.19], [8.46, 6.85, 15.22], [10.34, 8.1, 15.57], [8.46, 9.36, 16.04], [10.34, 3.75, 16.14], [8.47, 4.99, 16.58], [8.47, 0.56, 16.89], [10.34, 6.25, 16.99], [10.34, 1.8, 17.36], [10.34, 8.72, 17.82], [8.48, 3.1, 17.9], [8.46, 9.98, 18.23], [10.34, 11.23, 18.72], [8.46, 5.63, 18.77], [10.34, 6.88, 19.22], [10.34, 2.49, 19.58], [8.46, 8.14, 19.63], [8.47, 3.76, 20.1], [8.46, 10.62, 20.47], [10.34, 5.02, 20.58], [10.34, 0.61, 20.9], [8.46, 1.85, 21.37], [10.34, 7.5, 21.4], [8.46, 8.77, 21.87], [10.34, 10.01, 22.24], [8.46, 4.34, 22.27], [10.34, 5.64, 22.88], [4.87, 1.8, 12.0]]}, "run_times": ["search for forms and paths on the learned potential PET-MAD, 2 runs (97 to 253 atoms): 44 to 20,793 s each on 16 vCPUs (AMD EPYC, Intel Xeon).", "r²SCAN relaxations of forms, paths and saddles in the DFT code, 43 runs (253 atoms): 282 to 12,925 s each on 16 vCPUs (AMD EPYC, AMD EPYC 9755, Intel Xeon, Intel Xeon 6975P-C, Intel Xeon Platinum 8259CL, Intel Xeon Platinum 8488C).", "search for forms and paths on the learned potential PET-MAD, 19 runs (97 to 253 atoms): 4 to 8,177 s each on 8 vCPUs (AMD EPYC, Intel Xeon).", "r²SCAN single point, with a search for lower electronic states, in the DFT code, 17 runs (252 to 253 atoms): 70 to 129 s each on one H100.", "PBEsol stresses of the perfect crystal, for its lattice, in the DFT code (3 atoms): 6 s on 16 vCPUs (AMD EPYC).", "PBEsol single point, with a search for lower electronic states, in the DFT code, 5 runs (252 to 253 atoms): 39 to 41 s each on one H100.", "RPBE stresses of the perfect crystal, for its lattice, in the DFT code (3 atoms): 6 s on 16 vCPUs (AMD EPYC).", "RPBE single point, with a search for lower electronic states, in the DFT code, 5 runs (252 to 253 atoms): 41 to 45 s each on one H100.", "r²SCAN relaxations of forms, paths and saddles in the DFT code, 8 runs (97 atoms): 305 to 2,938 s each on 8 vCPUs (AMD EPYC, Intel Xeon).", "r²SCAN relaxations of forms, paths and saddles in the DFT code (97 atoms): 1,607 s on 32 vCPUs (Intel Xeon).", "r²SCAN single point, with a search for lower electronic states, in the DFT code, 3 runs (96 to 97 atoms): 495 to 1,584 s each on 8 vCPUs (AMD EPYC, Intel Xeon).", "PBEsol single point, with a search for lower electronic states, in the DFT code, 3 runs (96 to 97 atoms): 276 to 330 s each on 8 vCPUs (AMD EPYC, Intel Xeon).", "RPBE single point, with a search for lower electronic states, in the DFT code, 3 runs (96 to 97 atoms): 205 to 306 s each on 8 vCPUs (AMD EPYC, Intel Xeon)."]}